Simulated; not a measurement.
{"formula": "Ca2Rh2InSn3", "space_group": "Cm", "property": "electric field gradients and quadrupole couplings", "method": {"name": "r²SCAN", "program": "dft", "known_error": "In our tests on 74 crystals, 83 quadrupole couplings of various elements lay typically 10% from the measured ones, and within 25% four times in five, though small ones can be far off."}, "notes": ["The gradients are for atoms at rest. Vzz is the tensor's principal value of largest size. A coupling is the size of eQVzz/h, for the isotope's tabulated quadrupole moment Q (Stone, IAEA, INDC(NDS)-0833, 2021). A site's number counts its element's sites in the structure's order.", "Spin–orbit coupling is left out, which can move the gradients at and beside In and Sn. In our tests it moved some heavy elements' by next to nothing, and Bi's in Bi₂Se₃ by over half."], "caution": "Some of these results are doubtful; see the notes after them.", "structure": {"cell": {"a": 10.785, "b": 4.384, "c": 7.516, "beta": 90.39}, "sites": [["Ca", "2a", 0, 0, 0], ["Ca", "2a", 0.1323, 0, 0.5016], ["Rh", "2a", 0.2761, 0, 0.9974], ["Rh", "2a", 0.8542, 0, 0.5091], ["In", "2a", 0.4218, 0, 0.2998], ["Sn", "2a", 0.4201, 0, 0.7011], ["Sn", "2a", 0.7103, 0, 0.8023], ["Sn", "2a", 0.7161, 0, 0.2051]], "relaxed_in": "r²SCAN", "starting_structure": "a calculated one from the Open Quantum Materials Database"}, "values": {"sites": {"Ca1": {"Vzz_1e21_V_per_m2": -2.59, "asymmetry": 0.96, "isotope": "43Ca", "quadrupole_coupling_size_MHz": 2.55, "highest_NQR_line_MHz": 0.493}, "Ca2": {"Vzz_1e21_V_per_m2": -2.81, "asymmetry": 0.83, "isotope": "43Ca", "quadrupole_coupling_size_MHz": 2.77, "highest_NQR_line_MHz": 0.55}, "Rh1": {"Vzz_1e21_V_per_m2": -4.17, "asymmetry": 0.4}, "Rh2": {"Vzz_1e21_V_per_m2": -3.47, "asymmetry": 0.44}, "In": {"Vzz_1e21_V_per_m2": 10.2, "asymmetry": 0.16, "Vzz_axis": "at 61° to its shortest bond (to Rh)", "isotope": "115In", "quadrupole_coupling_size_MHz": 190, "highest_NQR_line_MHz": 31.6}, "Sn1": {"Vzz_1e21_V_per_m2": 15.5, "asymmetry": 0.03}, "Sn2": {"Vzz_1e21_V_per_m2": 14.4, "asymmetry": 0.37}, "Sn3": {"Vzz_1e21_V_per_m2": 12.2, "asymmetry": 0.37}}}, "ground_state": {"method": "r²SCAN", "program": "dft", "energy_above_hull_meV_per_atom": 0, "magnetic_order": "none"}, "notes_on_the_results": {"notes": ["By Löwdin's projections, In's p orbital along the axis of Vzz holds 0.69 electrons, and the two across it 0.78 each on average. These counts move charge from anions to cations, so they compare only between sites with like neighbours, and to about 0.03 electron. In our tests an imbalance of under 0.2 electron followed the gradient poorly.", "At Ca1, Ca2, Rh1, Rh2, Sn1, Sn2 and Sn3, a coarser mesh of k-points may change the gradient by up to a quarter, or by 0.04 × 10²¹ V/m² where it is small.", "Where the asymmetry is near 1, Vzz's sign and axis say little."]}, "run_times": {"this_property": ["r²SCAN single point with electric field gradients, 2 runs (8 atoms): 30 s (1,080 k-points) and 73 s (2,240 k-points) on 16 vCPUs (AMD EPYC).", "r²SCAN single point (8 atoms, 540 k-points): 22 s on 16 vCPUs (AMD EPYC).", "Together these used 33 vCPU-minutes."]}}